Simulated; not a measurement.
{"series": "2 H, at the vacancy that O125 leaves in a stack of amorphous HfO₂ on amorphous InGa₃Zn₂O₈, and in stacks made from the same glass, by the channel's share of In among In and Ga", "what_changes": "the channel's share of In among In and Ga, and with it the glass's own bonds and built-in field, as it rearranged when its cations were replaced. So a change between members is partly an accident of this small cell, and needn't have the sign of the mean over a film", "about": "These values are gathered from the members' own records, and the series may have further members that aren't given here. A pair of members is compared in the methods that have both. The methods disagree on it if two put it in opposite orders, each by more than any stated margin, and it's otherwise too close to tell if one is within that margin. Signs are counted likewise. A percentage is null where the mean size is within the margin. Agreement between methods doesn't show that they're right.", "quantities": [{"quantity": "the binding energy against the free atoms or radicals, in eV, with the Fermi level at mid-gap in the material that each member names"}, {"quantity": "the energy that passivation takes up, in eV, with atoms exchanged with their elements and the Fermi level at mid-gap in the material that each member names"}, {"quantity": "the level +4/+2 with the passivant, in eV over the valence edge of the material that each member names", "methods_and_checks": ["Plane-wave PAW DFT, with waves that fade out about a cutoff of 510 eV and end at 561, the one k-point (¼, ¼, ¼) and 0.01 eV of Gaussian smearing. The meta-GGA r²SCAN and the screened hybrid HSE06 each relaxed all the atoms, at a fixed lattice. The learned potential PET-MAD proposed the forms. Each defect is in its lowest held charge, and a group such as OH is whole unless a note says otherwise. A layer's band edges are calculated apart, in the same functional on a k-mesh, and lined up by the potential at its inner atoms. They are the bulk material's, and lack a thin layer's confinement, though a monolayer's are those of the lone sheet. A crystal's have r²SCAN's shift from spin–orbit coupling, which nothing else has, and a glass's lie in the tails of its bands. Against 10 measured activation energies of H₂'s reaction with dangling bonds and of the H's loss, with zero-point terms, HSE06 was 0.35 eV off on average (16% of their size). That missed our marks, but beat predicting no change between like cases. The others' mean misses were: HISS 0.36 eV (17%), r²SCAN 0.39 eV (18%). At the Si and Ge of a channel, its barriers counted from H₂ in the gas were on average 0.33 eV too low (21%), and its energies to free an H atom 0.48 eV too high (18%). Some of the measured barriers count from H₂ dissolved in the oxide, which could move that first error by 0.1 eV (6%) either way. Those are all in Si, SiGe, SiC or SiO₂, and no other material's, passivant's or step's energy was checked. r²SCAN's anharmonic X–H stretches were on average 2.6% from 12 measured ones, some of them on free surfaces. That failed our check, as it did no better between like cases than predicting no change. Against 10 measured levels of dangling bonds at Si and SiC under SiO₂, HSE06 was 0.58 eV off on average (28% of the gap). That failed our check, as it did no better between like cases than predicting no change. On Si its +1/0 levels were on average 0.31 eV too low (28%), and its 0/−1 levels 0.13 eV too high (12%). On SiC those of a C adatom over a second-layer C, which may not be the measured centre, were 2.01 eV too high (62%). Against 46 measured levels of main-group defects in bulk crystals, placed in the middle of such stacks' channels, HSE06 gave a value for 43, and was 0.13 eV off on average (7% of the gap). That missed our marks, but beat predicting no change between like cases. Against 24 measured levels of transition metals placed likewise, HSE06 was 0.18 eV off on average (13% of the gap). That passed our check. Against 9 measured levels in insulators, which are less surely assigned, HSE06 gave a value for 7, and was 0.54 eV off on average (8% of the insulator's calculated gap), mostly too low. That missed our marks, but beat predicting no change between like cases. Against 36 measured valence offsets at insulators, HSE06 was 0.73 eV off on average (36% of their size), mostly too low. That missed our marks, but beat predicting no change between like cases. HSE06's isotropic hyperfine couplings were a median of 22% from 9 measured ones. That missed our marks, but beat predicting no change between like cases."], "members": [{"member": "25%: a vacancy of O, with amorphous InGa₃Zn₂O₈", "note": "In HSE06's charge +4 the passivant has left the vacancy's neighbours, and bonds only to O96 and O204. That charge's energies and levels are those of the open vacancy with the passivant beside it. In HSE06's charge +3 the passivant has left the vacancy's neighbours, and bonds only to O96 and O204. That charge's energies and levels are those of the open vacancy with the passivant beside it. Bare: In HSE06's charge +2 every held start rebonded, so that the defect left the site at which it was made, or spread into the glass. A level to a charge that stayed includes that rearrangement, which needn't be undone when the carrier returns. With the passivant: In HSE06 these atoms have left their sites in the clean stack, by up to 2.4 Å: in charge +4, O67, O184 and O231; in charge +3, O67 and O184; in charge +2, Zn50. The energies and levels of such a charge include that rearrangement. With the passivant: In charge 0 the atoms ended in different forms in HSE06 and r²SCAN, so part of their difference is one of structure. With the passivant: In HSE06's charge +3 and +2 the stack has rebonded well beyond the defect, and an atom over 5 Å away has moved by over 1 Å. Its energy and levels include that rearrangement.", "r²SCAN": 2.0}, {"member": "75%: a vacancy of O, with amorphous In₃GaZn₂O₈", "note": "In HSE06's charge +4 the passivant has left the vacancy's neighbours, and bonds only to O61 and O99. That charge's energies and levels are those of the open vacancy with the passivant beside it. Bare: In HSE06's charge +2 the stack has rebonded well beyond the defect, and an atom over 5 Å away has moved by over 1 Å. Its energy and levels include that rearrangement. With the passivant: In r²SCAN charge +4 lies 0.13 eV lower, by its relaxation alone, once the defect has moved to a site nearby, which isn't counted here. With the passivant: In HSE06's charge +4, +2 and 0 the stack has rebonded well beyond the defect, and an atom over 5 Å away has moved by over 1 Å. Its energy and levels include that rearrangement."}]}, {"quantity": "the level +2/0 with the passivant, in eV over the valence edge of the material that each member names", "methods_and_checks": ["Plane-wave PAW DFT, with waves that fade out about a cutoff of 510 eV and end at 561, the one k-point (¼, ¼, ¼) and 0.01 eV of Gaussian smearing. The meta-GGA r²SCAN and the screened hybrid HSE06 each relaxed all the atoms, at a fixed lattice. The learned potential PET-MAD proposed the forms. Each defect is in its lowest held charge, and a group such as OH is whole unless a note says otherwise. A layer's band edges are calculated apart, in the same functional on a k-mesh, and lined up by the potential at its inner atoms. They are the bulk material's, and lack a thin layer's confinement, though a monolayer's are those of the lone sheet. A crystal's have r²SCAN's shift from spin–orbit coupling, which nothing else has, and a glass's lie in the tails of its bands. Against 10 measured activation energies of H₂'s reaction with dangling bonds and of the H's loss, with zero-point terms, HSE06 was 0.35 eV off on average (16% of their size). That missed our marks, but beat predicting no change between like cases. The others' mean misses were: HISS 0.36 eV (17%), r²SCAN 0.39 eV (18%). At the Si and Ge of a channel, its barriers counted from H₂ in the gas were on average 0.33 eV too low (21%), and its energies to free an H atom 0.48 eV too high (18%). Some of the measured barriers count from H₂ dissolved in the oxide, which could move that first error by 0.1 eV (6%) either way. Those are all in Si, SiGe, SiC or SiO₂, and no other material's, passivant's or step's energy was checked. r²SCAN's anharmonic X–H stretches were on average 2.6% from 12 measured ones, some of them on free surfaces. That failed our check, as it did no better between like cases than predicting no change. Against 10 measured levels of dangling bonds at Si and SiC under SiO₂, HSE06 was 0.58 eV off on average (28% of the gap). That failed our check, as it did no better between like cases than predicting no change. On Si its +1/0 levels were on average 0.31 eV too low (28%), and its 0/−1 levels 0.13 eV too high (12%). On SiC those of a C adatom over a second-layer C, which may not be the measured centre, were 2.01 eV too high (62%). Against 46 measured levels of main-group defects in bulk crystals, placed in the middle of such stacks' channels, HSE06 gave a value for 43, and was 0.13 eV off on average (7% of the gap). That missed our marks, but beat predicting no change between like cases. Against 24 measured levels of transition metals placed likewise, HSE06 was 0.18 eV off on average (13% of the gap). That passed our check. Against 9 measured levels in insulators, which are less surely assigned, HSE06 gave a value for 7, and was 0.54 eV off on average (8% of the insulator's calculated gap), mostly too low. That missed our marks, but beat predicting no change between like cases. Against 36 measured valence offsets at insulators, HSE06 was 0.73 eV off on average (36% of their size), mostly too low. That missed our marks, but beat predicting no change between like cases. HSE06's isotropic hyperfine couplings were a median of 22% from 9 measured ones. That missed our marks, but beat predicting no change between like cases."], "members": [{"member": "25%: a vacancy of O, with amorphous InGa₃Zn₂O₈", "note": "In HSE06's charge +4 the passivant has left the vacancy's neighbours, and bonds only to O96 and O204. That charge's energies and levels are those of the open vacancy with the passivant beside it. In HSE06's charge +3 the passivant has left the vacancy's neighbours, and bonds only to O96 and O204. That charge's energies and levels are those of the open vacancy with the passivant beside it. Bare: In HSE06's charge +2 every held start rebonded, so that the defect left the site at which it was made, or spread into the glass. A level to a charge that stayed includes that rearrangement, which needn't be undone when the carrier returns. With the passivant: In HSE06 these atoms have left their sites in the clean stack, by up to 2.4 Å: in charge +4, O67, O184 and O231; in charge +3, O67 and O184; in charge +2, Zn50. The energies and levels of such a charge include that rearrangement. With the passivant: In charge 0 the atoms ended in different forms in HSE06 and r²SCAN, so part of their difference is one of structure. With the passivant: In HSE06's charge +3 and +2 the stack has rebonded well beyond the defect, and an atom over 5 Å away has moved by over 1 Å. Its energy and levels include that rearrangement.", "HSE06": 3.6, "HISS": 4.26, "TASK": 2.8, "r²SCAN": 2.65}, {"member": "75%: a vacancy of O, with amorphous In₃GaZn₂O₈", "note": "In HSE06's charge +4 the passivant has left the vacancy's neighbours, and bonds only to O61 and O99. That charge's energies and levels are those of the open vacancy with the passivant beside it. Bare: In HSE06's charge +2 the stack has rebonded well beyond the defect, and an atom over 5 Å away has moved by over 1 Å. Its energy and levels include that rearrangement. With the passivant: In r²SCAN charge +4 lies 0.13 eV lower, by its relaxation alone, once the defect has moved to a site nearby, which isn't counted here. With the passivant: In HSE06's charge +4, +2 and 0 the stack has rebonded well beyond the defect, and an atom over 5 Å away has moved by over 1 Å. Its energy and levels include that rearrangement."}]}]}